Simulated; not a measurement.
{"property": "core-level binding energies and their shifts (XPS)", "surface": "β-Si₃N₄(0001) with 6.0 F and 6.0 NH per nm²", "species": "AlEt3 (triethylaluminium), adsorbed whole. Its Al is bonded to 1 F of the surface.", "structure_from": "r²SCAN+rVV10 in our DFT code relaxed it, after a search with a learned potential. It's the lowest structure found in which the adsorbate stays whole, but the search also met a lower product of a reaction. In that functional it lies at -0.90 eV from the clean slab and the free adsorbate.", "series": ["Core levels after adsorption of compounds of Al on β-Si₃N₄(0001) with 6.0 F and 6.0 NH per nm², changing the ligands", "Core levels after adsorption of AlEt3 on β-Si₃N₄(0001), changing how the surface is ended"], "slab": "The slab was cut from the bulk crystal, with five atomic planes. Its lowest layers are held at the bulk's places, and their cut bonds are capped with H. Its top was annealed with the learned potential PET-MAD-S 1.6, and r²SCAN+rVV10 then chose among several forms. Here its cell has 45 Si, 60 N, 42 H, 9 F, Al and 6 C in all, on 1.50 nm², which makes 0.67 of the added species per nm². The crystal's own narrow channels run straight through the slab, to its held back. Its lowest empty level lies at its back.", "definition": "A binding energy is the energy that takes one electron out of that atom's core shell, with the other electrons relaxed and the nuclei held, as in the main line of an X-ray photoelectron spectrum (XPS). It counts from the clean face's vacuum level, with the substrate's own lines held where they are on the clean face, as spectra are aligned in practice. A measured spectrum counts from the sample's Fermi level, and so lies several eV lower, so it's the distances between the lines here, the substrate's included, that compare with one. A shift is this line less the other, so that a positive one is a higher binding energy. Its initial-state part is the change in the depth of the shell's Kohn–Sham level without a hole, and its final-state part is the rest, which is negative where the hole is better screened. Satellites, multiplets and vibrations are left out.", "method": "Plane-wave PAW DFT in VASP 6.6.1, in r²SCAN, HSE06 and PBEsol, all on that one structure, with a cutoff of 450 eV, real-space projectors, Gaussian smearing of 0.05 eV, the Γ point, and the Coulomb kernel cut off across the vacuum. The PAW files are Si_GW, N_GW, H, F, Al_GW and C. Each energy is the difference of two self-consistent total energies, with and without the hole (ΔSCF). The hole is spherical and has no spin, and the rest of the core is frozen. The runs have no spin. The electron leaves the slab. Our own classical correction turns the thin slab, with a hole in every cell, into a thick solid with one hole. It treats the hole as a charge in a layered dielectric (after Komsa and Pasquarello, Phys. Rev. Lett. 110, 095505, 2013), whose permittivity is the slab's own answer to a field in r²SCAN. With a hole the bands' fillings are held, with few or no empty bands, so VASP's warnings of too few bands and of their order are expected. The energy is minimised until a step gains under 3 meV, or for at most 16 steps (twice, if those still gain over 30), in PBEsol from the ground state's orbitals, and then in each other functional from the last one's. That aims at the state which grows out of the ground state, though where the hole pulls an empty level down, electrons can drift into it. Charges are Bader's, from critic2, and count the hole's own. They're only a rough guide to a shift, since a hole makes its atom's basin swell, and the border between two atoms of one element moves easily. So a species' gain of Bader electrons overstates what the hole draws from the slab, most of all where its atom is bonded to the surface. A bond here is a distance within about 0.4 Å of the sum of two covalent radii.", "scale": "The calculation gives only differences, so each functional is made to match one measured line of each element, which no shift depends on: Al 2p3/2 at 72.7 eV from the Fermi level in aluminium (as given by Preobrajenski et al., 2021), with HSE06 made to match r²SCAN on AlCl3 gas instead; C 1s at 290.84 eV in CH4 gas (as given by Wang and Chong, 2025); F 1s at 694.31 eV in HF gas (as given by Beach, 1985); N 1s at 405.52 eV in NH3 gas (as given by Jana and Herbert, 2023); Si 2p3/2 at 107.1 eV in SiH4 gas (our estimate from the 107.3 eV that Ozaki et al., 2016 give for Si 2p, which we take for the doublet's centre). ", "known_errors": "Our lab check was on OH, water and small molecules on oxides, half of them on TiO₂. r²SCAN missed 14 measured shifts between two lines of one element in one sample by 0.30 eV on average, or 11% of their mean size (HSE06 by 0.31 eV and PBEsol by 0.29 eV), and by 1.1 at most, and had the right sign in 14 of the 14 of 0.2 eV or more. It missed 4 distances between lines of unlike elements by 0.34 eV on average, or 0.16% (HSE06 by 0.26 eV and PBEsol by 0.53 eV), and by 0.5 at most. That met our own marks. It had no case like this one, with such a species on this sort of substrate, so these values' errors may be larger. The scale of Al is set in a metallic crystal, and carries over to other materials less well. On such scales r²SCAN's binding energies of gases were off from measurements by -0.1 to +0.1 eV for Sn, -1.2 to -0.3 eV for Ti, -1.1 to -0.3 eV for Cr, +0.3 to +0.4 eV for Fe and +0.2 to +0.9 eV for Co (at most 0.3%), and no other element was tested. A distance between such a line and another element's has that error too, and shifts between like compounds should be surer. On the molecules by which we chose the PAW files, r²SCAN's shifts differed on average from those of all-electron PySCF, whose whole core relaxes, by 0.15 eV for Al (6%; 6 molecules; 0.09 eV in the final-state part alone), 0.05 eV for C (1%; 10 molecules; 0.03 eV in the final-state part alone), 0.03 eV for F (3%; 8 molecules; 0.01 eV in the final-state part alone), 0.04 eV for N (1%; 8 molecules; 0.02 eV in the final-state part alone) and 0.18 eV for Si (7%; 6 molecules; 0.11 eV in the final-state part alone). In tests on a few insulators and semiconductors, a line moved by 0.03 eV on average and 0.16 at most with the holes twice as far apart, at the same coverage (21 holes, in PBEsol); by 0.03 eV on average and 0.10 at most with a thicker slab (9 holes, in PBEsol); by 0.01 eV on average and 0.08 at most with a finer k-mesh (15 holes, in PBEsol); by 0.03 eV on average and 0.13 at most with a cutoff of 600 eV and exact projectors (9 holes, in r²SCAN). Between our thin slabs of one compound, the distance of the substrate's own lines from each other varies by up to about 0.4 eV (0.7 in SrTiO₃). No shift of a surface species from a free molecule was checked against measurements, and such a one also has the error of the face's vacuum level. The lines are for this coverage, and include the field of the species in the other cells. In three PBEsol tests outside metals, a quarter of the coverage moved a line by 0.14 to 0.37 eV, or 14 to 27% of the species' change to the vacuum level. A line also depends on its structure: bonds 0.02 Å shorter moved one molecule's Hf 4f by 0.22 eV.", "substrate": {"about": "Its own lines are of a hole on one atom near the clean slab's middle, which is only 4 Å under its outermost atoms, moved by their initial-state shifts to the mean of that element's atoms there.", "binding_energy_eV": {"Si 2p3/2": {"r²SCAN": 106.79, "HSE06": 106.86, "PBEsol": 106.63}, "N 1s": {"r²SCAN": 402.71, "HSE06": 402.8, "PBEsol": 402.81}}, "standard_deviation_of_those_atoms'_levels_in_r²SCAN_eV": {"Si": 0.01, "N": 0.11}, "electronic_permittivity_in_the_slab's_middle_in_r²SCAN": 4.0, "change_of_the_vacuum_level_from_the_clean_face's_in_r²SCAN_eV": 0.27}, "lines": [{"line": "Al 2p3/2", "atom": "Al1", "which_is": "Al in AlEt3, bonded to 3 C, and to F of the surface", "atoms_like_it_with_itself": 1, "bond_lengths_ang": {"C": [1.97, 1.97, 1.97], "surface F": [2.12]}, "height_over_the_clean_face's_outermost_heavy_atom_ang": 2.1, "binding_energy_eV": {"r²SCAN": 77.67, "HSE06": 77.62, "PBEsol": 77.59}, "shifts": [{"from": "free AlEt3's Al bonded to 3 C", "eV": {"r²SCAN": -1.23, "HSE06": -1.26, "PBEsol": -1.28}, "initial-state_part_in_r²SCAN_eV": -0.39, "final-state_part_in_r²SCAN_eV": -0.84}], "in_r²SCAN": {"bader_charge_without_and_with_the_hole_e": [2.28, 2.32], "species'_gain_of_bader_electrons_with_the_hole": 0.09, "correction_for_the_hole's_images_already_included_eV": 2.44}}, {"line": "C 1s", "atom": "C2", "which_is": "C in AlEt3, bonded to 2 H, C and Al", "atoms_like_it_with_itself": 3, "bond_lengths_ang": {"H": [1.1, 1.1], "C": [1.54], "Al": [1.97]}, "height_over_the_clean_face's_outermost_heavy_atom_ang": 2.5, "binding_energy_eV": {"r²SCAN": 288.2, "HSE06": 288.23, "PBEsol": 288.3}, "shifts": [{"from": "free AlEt3's C bonded to 2 H, C and Al", "eV": {"r²SCAN": -1.16, "HSE06": -1.16, "PBEsol": -1.18}, "initial-state_part_in_r²SCAN_eV": -0.37, "final-state_part_in_r²SCAN_eV": -0.79}], "in_r²SCAN": {"bader_charge_without_and_with_the_hole_e": [-0.65, -1.31], "species'_gain_of_bader_electrons_with_the_hole": 0.05, "range_of_the_like_atoms'_initial-state_shifts_from_this_one_eV": [-0.02, 0.1], "correction_for_the_hole's_images_already_included_eV": 2.46}}, {"line": "C 1s", "atom": "C3", "which_is": "C in AlEt3, bonded to 3 H and C", "atoms_like_it_with_itself": 2, "bond_lengths_ang": {"H": [1.09, 1.09, 1.09], "C": [1.53]}, "height_over_the_clean_face's_outermost_heavy_atom_ang": 2.6, "binding_energy_eV": {"r²SCAN": 289.18, "HSE06": 289.19, "PBEsol": 289.18}, "shifts": [{"from": "free AlEt3's C bonded to 3 H and C", "eV": {"r²SCAN": -1.17, "HSE06": -1.17, "PBEsol": -1.19}, "initial-state_part_in_r²SCAN_eV": -0.33, "final-state_part_in_r²SCAN_eV": -0.84}], "in_r²SCAN": {"bader_charge_without_and_with_the_hole_e": [0.04, -1.06], "species'_gain_of_bader_electrons_with_the_hole": 0.05, "correction_for_the_hole's_images_already_included_eV": 2.49}}, {"line": "C 1s", "atom": "C4", "which_is": "C in AlEt3, bonded to 3 H and C", "atoms_like_it_with_itself": 1, "bond_lengths_ang": {"H": [1.09, 1.09, 1.1], "C": [1.53]}, "height_over_the_clean_face's_outermost_heavy_atom_ang": 1.6, "binding_energy_eV": {"r²SCAN": 289.37, "HSE06": 289.37, "PBEsol": 289.37}, "shifts": [{"from": "free AlEt3's C bonded to 3 H and C", "eV": {"r²SCAN": -0.98, "HSE06": -0.98, "PBEsol": -1.0}, "initial-state_part_in_r²SCAN_eV": 0.1, "final-state_part_in_r²SCAN_eV": -1.08}], "in_r²SCAN": {"bader_charge_without_and_with_the_hole_e": [0.02, -1.1], "species'_gain_of_bader_electrons_with_the_hole": 0.06, "correction_for_the_hole's_images_already_included_eV": 2.36}}, {"line": "F 1s", "atom": "F5", "which_is": "surface F bonded to Si, and to Al of the species", "atoms_like_it_with_itself": 1, "bond_lengths_ang": {"Si": [1.63], "species Al": [2.12]}, "height_over_the_clean_face's_outermost_heavy_atom_ang": 0.0, "binding_energy_eV": {"r²SCAN": 692.53, "HSE06": 692.44, "PBEsol": 692.37}, "in_r²SCAN": {"bader_charge_without_and_with_the_hole_e": [-0.9, -0.1], "correction_for_the_hole's_images_already_included_eV": 2.16}}], "agreement_of_the_functionals": {"shifts_whose_sign_they_agree_on": 4, "shifts_whose_sign_they_disagree_on": 0, "their_mean_span": "0.03 eV, or 3% of the shifts' mean size"}, "clean_face's_top_atoms'_binding_energies_in_r²SCAN_eV": ["F bonded to Si, 0.0 Å deep: 691.83"], "structure": {"about": "In Å, with z along the outward normal. The atoms with lines are numbered, and the rest of the species and the slab's nearest atoms follow.", "cell_ang": [[13.158, 0.0, 0.0], [-6.579, 11.395, 0.0], [0.0, 0.0, 22.0]], "atoms": ["Al1 0.00 0.00 0.00", "C2 -1.94 0.02 0.34", "C3 0.37 2.94 0.48", "C4 2.42 -1.55 -0.52", "F5 -0.10 0.04 -2.11", "C 1.10 1.60 0.34", "H 1.05 3.77 0.71", "H -0.16 3.20 -0.44", "H -0.38 2.91 1.27", "H 1.64 1.39 1.28", "H 1.91 1.69 -0.39", "C -2.60 -1.35 0.09", "H -2.16 -2.12 0.73", "H -3.68 -1.34 0.28", "H -2.46 -1.67 -0.94", "H -2.44 0.79 -0.26", "H -2.11 0.33 1.38", "C 1.01 -1.70 0.06", "H 2.38 -1.34 -1.60", "H 2.96 -0.72 -0.07", "H 3.03 -2.45 -0.39", "H 1.09 -2.00 1.12", "H 0.48 -2.54 -0.41", "Si -0.60 0.88 -3.43", "H 3.84 -2.57 -2.56", "H 0.50 -2.22 -2.58", "H 2.58 0.65 -2.55", "H -2.74 1.21 -2.56", "F -1.96 3.76 -2.13", "F 2.22 -4.12 -2.13", "F -1.95 -3.86 -2.13", "F 2.21 3.53 -2.14", "N 0.06 2.44 -3.24", "F 4.65 -0.01 -2.12", "F -4.39 -0.25 -2.15", "N -2.28 0.98 -3.43", "N -0.13 0.03 -4.84", "H -4.07 -3.17 -2.56", "N -0.02 -2.42 -3.42", "N 4.30 -2.81 -3.43", "N 2.48 1.14 -3.43", "N 2.25 -1.37 -4.70", "Si -0.99 3.79 -3.40", "N -4.09 -2.65 -3.43", "Si 1.76 2.67 -3.40", "H 0.41 5.46 -2.56", "Si 0.54 -1.57 -4.80"]}, "run_times": ["the ground state of a slab in VASP, in PBEsol and then r²SCAN and then HSE06, with its answer to a field (163 atoms): 1,283 s on 16 vCPUs (AMD EPYC).", "a core hole of a slab in VASP, in PBEsol and then r²SCAN and then HSE06, 5 runs (163 atoms): 691 to 1,178 s each on 16 vCPUs (AMD EPYC, Intel Xeon)."]}